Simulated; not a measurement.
{"formula": "BaCaSiO4", "space_group": "P2_1/m", "property": "lattice thermal conductivity", "of": {"temperature_K": 300}, "method": {"name": "harmonic phonons by finite displacements in r²SCAN", "program": "Our DFT code for the forces and phonopy 4.13 for the interpolation, with our own scripts for the force constants and sums", "known_error": "In our tests of r²SCAN, 11 of 136 crystals with a measured structure had an imaginary mode, and in 7 crystals whose lowest mode was at 20i to 73i cm⁻¹, VASP's lay within 9 cm⁻¹ of it."}, "notes": ["The remaining notes are on the crystal's structure and ground state.", "The gap in r²SCAN is typically 20 to 30% too narrow, by our tests."], "caution": "Some of these results are doubtful; see the notes after them.", "structure": {"cell": {"a": 5.509, "b": 5.715, "c": 7.1, "beta": 108.7}, "sites": [["Ba", "2e", 0.1985, 0.25, 0.4242], ["Ca", "2e", 0.2996, 0.25, 0.9666], ["Si", "2e", 0.7393, 0.25, 0.8214], ["O", "2e", 0.9181, 0.25, 0.0525], ["O", "2e", 0.9212, 0.25, 0.6783], ["O", "4f", 0.4549, 0.5241, 0.2231]], "relaxed_in": "r²SCAN", "starting_structure": "a calculated one from the Alexandria database"}, "values": {"conductivity_W_per_m_K": null}, "ground_state": {"method": "r²SCAN", "program": "our DFT code", "energy_above_hull_meV_per_atom": 50, "magnetic_order": "none"}, "notes_on_the_results": {"notes": ["No conductivity was calculated, since the Boltzmann equation needs every phonon to be real.", "There are imaginary modes at 3 of the 8 wavevectors that were calculated. The lowest calculated mode is 30i cm⁻¹ at Γ. It has 54% of its kinetic energy on O and 43% on Ca, and moves the atoms mostly along b. O moves furthest. So the crystal would distort at 0 K, unless zero-point motion prevents it. Heat can make such a structure stable, which harmonic phonons can't show."]}, "run_times": {"this_property": ["Our DFT code, r²SCAN single point, 110 runs: from 10 s (14 atoms, 48 k-points) to 33 s (28 atoms, 24 k-points) on 4 vCPUs (AMD EPYC), summing to 43 min.", "Our DFT code, r²SCAN DFPT permittivity and Born charges with their ground state (14 atoms, 48 k-points, further k-points of its own for the field's response): 12 s on 16 vCPUs (AMD EPYC).", "phonopy, phonon spectrum and thermal properties from given force constants (14 atoms): 4 s on 4 vCPUs (AMD EPYC).", "phonopy, phonon density of states from given force constants (14 atoms): 2 s on 4 vCPUs (AMD EPYC).", "Together these used 2.9 vCPU-hours."]}}